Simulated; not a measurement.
{"formula": "C11H14O2S", "space_group": "P2_1", "property": "electric field gradients and quadrupole couplings", "method": {"name": "r²SCAN+rVV10", "program": "dft", "known_error": "In our tests on 74 crystals, 83 quadrupole couplings of various elements lay typically 10% from the measured ones, and within 25% four times in five, though small ones can be far off."}, "notes": ["The gradients are for atoms at rest. Vzz is the tensor's principal value of largest size. A coupling is the size of eQVzz/h, for the isotope's tabulated quadrupole moment Q (Stone, IAEA, INDC(NDS)-0833, 2021). A site's number counts its element's sites in the structure's order.", "Our tests had no ²H. Where water or a CH₃, NH₃ or NH₄ group turns, a measured coupling is an average, and can be far smaller.", "The remaining notes are on the crystal's structure and ground state.", "In a crystal of molecules, the gap in r²SCAN+rVV10 was typically 35 to 45% narrower than by G₀W₀ in our tests."], "caution": "Some of these results are doubtful; see the notes after them.", "structure": {"cell": {"a": 7.378, "b": 5.919, "c": 11.153, "beta": 91.54}, "sites": [["C", "2a", 0.0061, 0, 0.3047], ["C", "2a", 0.0843, 0.1863, 0.3837], ["C", "2a", 0.1188, 0.4086, 0.3188], ["C", "2a", 0.1809, 0.9895, 0.9895], ["C", "2a", 0.2185, 0.1499, 0.9028], ["C", "2a", 0.27, 0.7822, 0.9897], ["C", "2a", 0.3435, 0.1025, 0.8154], ["C", "2a", 0.3974, 0.7364, 0.9029], ["C", "2a", 0.4272, 0.3557, 0.2798], ["C", "2a", 0.4346, 0.8961, 0.8148], ["C", "2a", 0.439, 0.1204, 0.3353], ["H", "2a", 0.0108, 0.7245, 0.5454], ["H", "2a", 0.0446, 0.3607, 0.6419], ["H", "2a", -0.0077, 0.4611, 0.2738], ["H", "2a", 0.1075, 0.5697, 0.7485], ["H", "2a", 0.0841, 1.03, 0.0575], ["H", "2a", 0.1046, 0.9313, 0.2432], ["H", "2a", 0.151, 0.3122, 0.904], ["H", "2a", 0.161, 0.5404, 0.3831], ["H", "2a", 0.2429, 0.6565, 0.0579], ["H", "2a", 0.3709, 0.226, 0.7463], ["H", "2a", 0.3965, -0.0107, 0.2715], ["H", "2a", 0.4247, 0.5868, 0.6287], ["H", "2a", 0.4496, 0.4819, 0.3511], ["H", "2a", 0.4681, 0.5758, 0.9052], ["O", "2a", 0.2497, 0.3914, 0.2279], ["O", "2a", 0.2785, 0.8561, 0.4941], ["S", "2a", 0.2934, 0.1025, 0.463]], "relaxed_in": "r²SCAN+rVV10", "starting_structure": "a measured one from the Crystallography Open Database"}, "values": {"sites": {"C1": {"Vzz_1e21_V_per_m2": 0.85, "asymmetry": 0.16}, "C2": {"Vzz_1e21_V_per_m2": 1.91, "asymmetry": 0.51}, "C3": {"Vzz_1e21_V_per_m2": 3.72, "asymmetry": 0.43}, "C4": {"Vzz_1e21_V_per_m2": 3.11, "asymmetry": 0.12}, "C5": {"Vzz_1e21_V_per_m2": 3.01, "asymmetry": 0.14}, "C6": {"Vzz_1e21_V_per_m2": 3.17, "asymmetry": 0.04}, "C7": {"Vzz_1e21_V_per_m2": 2.89, "asymmetry": 0.23}, "C8": {"Vzz_1e21_V_per_m2": 3.03, "asymmetry": 0.07}, "C9": {"Vzz_1e21_V_per_m2": 3.37, "asymmetry": 0.37}, "C10": {"Vzz_1e21_V_per_m2": 2.53, "asymmetry": 0.49}, "C11": {"Vzz_1e21_V_per_m2": 1.73, "asymmetry": 0.51}, "H1": {"Vzz_1e21_V_per_m2": 2.56, "asymmetry": 0.02, "isotope": "2H", "quadrupole_coupling_size_MHz": 0.177, "highest_NQR_line_MHz": 0.133}, "H2": {"Vzz_1e21_V_per_m2": 2.86, "asymmetry": 0.03, "isotope": "2H", "quadrupole_coupling_size_MHz": 0.197, "highest_NQR_line_MHz": 0.15}, "H3": {"Vzz_1e21_V_per_m2": 2.66, "asymmetry": 0.06, "isotope": "2H", "quadrupole_coupling_size_MHz": 0.184, "highest_NQR_line_MHz": 0.141}, "H4": {"Vzz_1e21_V_per_m2": 2.74, "asymmetry": 0.03, "isotope": "2H", "quadrupole_coupling_size_MHz": 0.189, "highest_NQR_line_MHz": 0.143}, "H5": {"Vzz_1e21_V_per_m2": 2.92, "asymmetry": 0.06, "isotope": "2H", "quadrupole_coupling_size_MHz": 0.201, "highest_NQR_line_MHz": 0.154}, "H6": {"Vzz_1e21_V_per_m2": 2.82, "asymmetry": 0.04, "isotope": "2H", "quadrupole_coupling_size_MHz": 0.195, "highest_NQR_line_MHz": 0.148}, "H7": {"Vzz_1e21_V_per_m2": 2.93, "asymmetry": 0.06, "isotope": "2H", "quadrupole_coupling_size_MHz": 0.202, "highest_NQR_line_MHz": 0.155}, "H8": {"Vzz_1e21_V_per_m2": 2.47, "asymmetry": 0.07, "isotope": "2H", "quadrupole_coupling_size_MHz": 0.171, "highest_NQR_line_MHz": 0.131}, "H9": {"Vzz_1e21_V_per_m2": 2.75, "asymmetry": 0.06, "isotope": "2H", "quadrupole_coupling_size_MHz": 0.19, "highest_NQR_line_MHz": 0.145}, "H10": {"Vzz_1e21_V_per_m2": 2.87, "asymmetry": 0.07, "isotope": "2H", "quadrupole_coupling_size_MHz": 0.198, "highest_NQR_line_MHz": 0.152}, "H11": {"Vzz_1e21_V_per_m2": 2.73, "asymmetry": 0.02, "isotope": "2H", "quadrupole_coupling_size_MHz": 0.189, "highest_NQR_line_MHz": 0.142}, "H12": {"Vzz_1e21_V_per_m2": 2.73, "asymmetry": 0.04, "isotope": "2H", "quadrupole_coupling_size_MHz": 0.188, "highest_NQR_line_MHz": 0.143}, "H13": {"Vzz_1e21_V_per_m2": 2.51, "asymmetry": 0.03, "isotope": "2H", "quadrupole_coupling_size_MHz": 0.173, "highest_NQR_line_MHz": 0.131}, "H14": {"Vzz_1e21_V_per_m2": 2.85, "asymmetry": 0.07, "isotope": "2H", "quadrupole_coupling_size_MHz": 0.197, "highest_NQR_line_MHz": 0.151}, "O1": {"Vzz_1e21_V_per_m2": -18.7, "asymmetry": 0.89, "Vzz_axis": "at 89° to its shortest bond (to C)", "isotope": "17O", "quadrupole_coupling_size_MHz": 11.5, "highest_NQR_line_MHz": 3.11}, "O2": {"Vzz_1e21_V_per_m2": 16.2, "asymmetry": 0.27, "Vzz_axis": "towards a neighbouring S", "isotope": "17O", "quadrupole_coupling_size_MHz": 10.0, "highest_NQR_line_MHz": 2.97}, "S": {"Vzz_1e21_V_per_m2": -18.3, "asymmetry": 0.33, "isotope": "33S", "quadrupole_coupling_size_MHz": 30.7, "highest_NQR_line_MHz": 15.6}}}, "ground_state": {"method": "r²SCAN+rVV10", "program": "dft", "energy_above_hull_meV_per_atom": 177, "magnetic_order": "none"}, "notes_on_the_results": {"notes": ["By Löwdin's projections, O1's p orbital along the axis of Vzz holds 1.88 electrons, and the two across it 1.42 each on average; O2's p orbital along the axis of Vzz holds 1.37 electrons, and the two across it 1.81 each on average. These counts move charge from anions to cations, so they compare only between sites with like neighbours, and to about 0.03 electron. In our tests such counts followed large changes of a gradient, but not always those of about 10%.", "Where the asymmetry is near 1, Vzz's sign and axis say little.", "The remaining notes are on the crystal's structure and ground state.", "Its volume ends 6% smaller than in the measured structure from which it began. The calculation leaves out thermal and zero-point expansion."]}, "run_times": {"this_property": ["r²SCAN+rVV10 single point with electric field gradients (56 atoms, 80 k-points): 33 s on 16 vCPUs (AMD EPYC).", "r²SCAN+rVV10 single point (56 atoms, 80 k-points): 31 s on 16 vCPUs (AMD EPYC).", "Together these used 17 vCPU-minutes."]}}